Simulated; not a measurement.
{"property": "core-level binding energies and their shifts (XPS)", "surface": "Ru(0001), with a quarter layer of O in hcp hollows (2×2)", "species": "SiHCl3 (trichlorosilane), after a reaction on the surface. It is split into Cl2Si (bonded to the surface's O and Ru), H (bonded to the surface's Ru) and Cl (bonded to the surface's Ru). Within the adsorbate 1 Si–H and 1 Si–Cl bonds opened. Within the slab 2 Ru–O bonds opened.", "structure_from": "r²SCAN+rVV10 in our DFT code relaxed it, after a search with a learned potential. That search was for the whole adsorbate and met this product on the way, so other products may lie lower, and the barrier to it wasn't calculated. In that functional it lies at -2.98 eV from the clean slab and the free adsorbate.", "series": ["Core levels of the products of the adsorption of the chlorosilanes on Ru(0001), with a quarter layer of O in hcp hollows (2×2), changing the number of Cl", "Core levels of the products of the adsorption of SiHCl3 on metals with adsorbed O, changing the metal, with its usual cover of O", "Core levels of the products of the adsorption of SiHCl3 on the metals, nitrides and oxides that meet in selective deposition, changing the surface", "Core levels of the products of the adsorption of SiHCl3 on Ru(0001), changing how the surface is ended"], "slab": "The slab was cut from the bulk crystal, with 4 atomic layers. The lowest 2 are held at the bulk's places. Here its cell has 64 Ru, 4 O, Si, H and 3 Cl in all, on 1.01 nm², which makes 0.99 of the added species per nm².", "definition": "A binding energy is the energy that takes one electron out of that atom's core shell, with the other electrons relaxed and the nuclei held, as in the main line of an X-ray photoelectron spectrum (XPS). It counts from the Fermi level. For a shift from a gas, the clean face's work function is added. A shift is this line less the other, so that a positive one is a higher binding energy. Its initial-state part is the change in the depth of the shell's Kohn–Sham level without a hole, and its final-state part is the rest, which is negative where the hole is better screened. Satellites, multiplets and vibrations are left out.", "method": "Plane-wave PAW DFT in VASP 6.6.1, in r²SCAN, RPBE and PBEsol, all on that one structure, with a cutoff of 450 eV, real-space projectors, Gaussian smearing of 0.15 eV, a shifted 3×3 mesh, and the Coulomb kernel cut off across the vacuum. The PAW files are Ru, O, Si_GW, H and Cl_GW. Each energy is the difference of two self-consistent total energies, with and without the hole (ΔSCF). The hole is spherical and has no spin, and the rest of the core is frozen. The runs have no spin. The electron goes to the Fermi level. Our own classical correction, for a charge and its mirror image with the calculated dipole, takes out the repulsion of the hole's periodic images. Charges are Bader's, from critic2, and count the hole's own. They're only a rough guide to a shift, since a hole makes its atom's basin swell, and the border between two atoms of one element moves easily. So a species' gain of Bader electrons overstates what the hole draws from the slab, most of all where its atom is bonded to the surface. A bond here is a distance within about 0.4 Å of the sum of two covalent radii. For H that is 0.3 Å, so a line's fragment may be named without an H that bridges to the surface.", "scale": "The calculation gives only differences, so each functional is made to match one measured line of each element, which no shift depends on: Si 2p3/2 at 107.1 eV in SiH4 gas (our estimate from the 107.3 eV that Ozaki et al., 2016 give for Si 2p, which we take for the doublet's centre); Cl 2p3/2 at 207.39 eV in HCl gas (as given by Beach, 1985); Ru 3d5/2 at 280 eV from the Fermi level in ruthenium (as given by the X-Ray Data Booklet); O 1s at 539.9 eV in H2O gas (as given by Ozaki et al., 2016).", "known_errors": "Our lab check was on faces of metals, clean and with atoms or small molecules. r²SCAN missed 19 measured shifts of the substrate's own top atoms by 0.07 eV on average, or 20% of their mean size (RPBE by 0.06 eV and PBEsol by 0.06 eV), and by 0.1 at most, and had the right sign in 15 of the 15 of 0.2 eV or more. It missed 34 binding energies by 0.20 eV on average, or 0.05% (RPBE by 0.26 eV and PBEsol by 0.27 eV), and by 0.7 at most. In a change of those from one species or surface to another it missed by 0.29 eV, or 23% of the changes' mean size. That met our own marks. It had no case like this one, with such a species on this sort of substrate, so these values' errors may be larger. On the molecules by which we chose the PAW files, r²SCAN's shifts differed on average from those of all-electron PySCF, whose whole core relaxes, by 0.18 eV for Si (7%; 6 molecules; 0.11 eV in the final-state part alone), 0.09 eV for Cl (3%; 7 molecules; 0.03 eV in the final-state part alone), 0.34 eV for Ru (5%; 3 molecules; 0.07 eV in the final-state part alone) and 0.03 eV for O (2%; 8 molecules; 0.05 eV in the final-state part alone). In tests on Al, Cu or Ru, a line moved by 0.02 eV on average and 0.07 at most with the holes twice as far apart, at the same coverage (6 holes, in PBEsol); by 0.01 eV on average and 0.02 at most with a finer k-mesh (6 holes, in PBEsol); by 0.04 eV on average and 0.14 at most with a cutoff of 600 eV and exact projectors (6 holes, in r²SCAN). At the top of a tall species the holes' distance moved one by 0.11 eV. No thicker slab of a metal was tested. No shift of a surface species from a free molecule was checked against measurements, and such a one also has the error of the face's vacuum level. The lines are for this coverage, and include the field of the species in the other cells. In three PBEsol tests outside metals, a quarter of the coverage moved a line by 0.14 to 0.37 eV, or 14 to 27% of the species' change to the vacuum level. A line also depends on its structure: bonds 0.02 Å shorter moved one molecule's Hf 4f by 0.22 eV.", "not_calculated": "The lines of 1 further sort of atom in or beside the species.", "substrate": {"about": "Its own lines are of a hole in a supercell of 96 atoms of the bulk crystal, at the slab's calculated lattice. The scales' crystals have lattices of their own, so even a pure metal's line can differ a little from the one that sets its scale.", "binding_energy_eV": {"Ru 3d5/2": {"r²SCAN": 279.99, "RPBE": 280.0, "PBEsol": 279.99}}, "clean_face's_work_function_eV": {"r²SCAN": 5.21, "RPBE": 5.02, "PBEsol": 5.3}, "work_function_with_the_species_in_r²SCAN_eV": 5.54}, "lines": [{"line": "Si 2p3/2", "atom": "Si1", "which_is": "Si in Cl2Si, bonded to 2 Cl, and to O and Ru of the surface", "atoms_like_it_with_itself": 1, "bond_lengths_ang": {"Cl": [2.05, 2.19], "surface O": [1.61], "surface Ru": [2.38]}, "height_over_the_clean_face's_outermost_heavy_atom_ang": 1.0, "binding_energy_eV": {"r²SCAN": 100.65, "RPBE": 100.63, "PBEsol": 100.65}, "shifts": [{"from": "free SiHCl3's Si bonded to H and 3 Cl", "eV": {"r²SCAN": -3.69, "RPBE": -3.67, "PBEsol": -3.43}, "initial-state_part_in_r²SCAN_eV": -0.81, "final-state_part_in_r²SCAN_eV": -2.88}], "in_r²SCAN": {"bader_charge_without_and_with_the_hole_e": [2.31, 1.73], "species'_gain_of_bader_electrons_with_the_hole": 1.17, "correction_for_the_hole's_images_already_included_eV": -0.01}}, {"line": "Cl 2p3/2", "atom": "Cl2", "which_is": "Cl, bonded to 3 Ru of the surface", "atoms_like_it_with_itself": 1, "bond_lengths_ang": {"surface Ru": [2.47, 2.47, 2.48]}, "height_over_the_clean_face's_outermost_heavy_atom_ang": 0.8, "binding_energy_eV": {"r²SCAN": 198.64, "RPBE": 198.72, "PBEsol": 198.8}, "shifts": [{"from": "free SiHCl3's Cl bonded to Si", "eV": {"r²SCAN": -2.76, "RPBE": -2.77, "PBEsol": -2.49}, "initial-state_part_in_r²SCAN_eV": 0.79, "final-state_part_in_r²SCAN_eV": -3.55}], "in_r²SCAN": {"bader_charge_without_and_with_the_hole_e": [-0.42, 0.0], "species'_gain_of_bader_electrons_with_the_hole": 0.64, "correction_for_the_hole's_images_already_included_eV": -0.01}}, {"line": "Cl 2p3/2", "atom": "Cl3", "which_is": "Cl in Cl2Si, bonded to Si, and to Ru of the surface", "atoms_like_it_with_itself": 1, "bond_lengths_ang": {"Si": [2.19], "surface Ru": [2.47]}, "height_over_the_clean_face's_outermost_heavy_atom_ang": 1.3, "binding_energy_eV": {"r²SCAN": 198.82, "RPBE": 198.85, "PBEsol": 198.87}, "shifts": [{"from": "free SiHCl3's Cl bonded to Si", "eV": {"r²SCAN": -2.58, "RPBE": -2.63, "PBEsol": -2.41}, "initial-state_part_in_r²SCAN_eV": 0.35, "final-state_part_in_r²SCAN_eV": -2.93}], "in_r²SCAN": {"bader_charge_without_and_with_the_hole_e": [-0.64, -0.06], "species'_gain_of_bader_electrons_with_the_hole": 0.63, "correction_for_the_hole's_images_already_included_eV": -0.03}}, {"line": "Cl 2p3/2", "atom": "Cl4", "which_is": "Cl in Cl2Si, bonded to Si", "atoms_like_it_with_itself": 1, "bond_lengths_ang": {"Si": [2.05]}, "height_over_the_clean_face's_outermost_heavy_atom_ang": 2.7, "binding_energy_eV": {"r²SCAN": 198.75, "RPBE": 198.8, "PBEsol": 198.79}, "shifts": [{"from": "free SiHCl3's Cl bonded to Si", "eV": {"r²SCAN": -2.64, "RPBE": -2.69, "PBEsol": -2.5}, "initial-state_part_in_r²SCAN_eV": -0.4, "final-state_part_in_r²SCAN_eV": -2.24}], "in_r²SCAN": {"bader_charge_without_and_with_the_hole_e": [-0.73, -0.04], "species'_gain_of_bader_electrons_with_the_hole": 0.71, "correction_for_the_hole's_images_already_included_eV": -0.13}}, {"line": "Ru 3d5/2", "atom": "Ru5", "which_is": "surface Ru bonded to H and 9 Ru, and to Si of the species", "atoms_like_it_with_itself": 1, "bond_lengths_ang": {"H": [1.81], "Ru": "2.61 to 2.75", "species Si": [2.38]}, "height_over_the_clean_face's_outermost_heavy_atom_ang": -1.1, "binding_energy_eV": {"r²SCAN": 279.75, "RPBE": 279.76, "PBEsol": 279.73}, "shifts": [{"from": "the substrate's own line", "eV": {"r²SCAN": -0.25, "RPBE": -0.24, "PBEsol": -0.26}, "initial-state_part_in_r²SCAN_eV": -0.31, "final-state_part_in_r²SCAN_eV": 0.06}], "in_r²SCAN": {"bader_charge_without_and_with_the_hole_e": [-0.22, -0.51], "correction_for_the_hole's_images_already_included_eV": 0.0}}, {"line": "O 1s", "atom": "O6", "which_is": "surface O bonded to Ru, and to Si of the species", "atoms_like_it_with_itself": 1, "bond_lengths_ang": {"Ru": [2.04], "species Si": [1.61]}, "height_over_the_clean_face's_outermost_heavy_atom_ang": 0.8, "binding_energy_eV": {"r²SCAN": 529.21, "RPBE": 529.28, "PBEsol": 529.44}, "in_r²SCAN": {"bader_charge_without_and_with_the_hole_e": [-1.31, -0.85], "correction_for_the_hole's_images_already_included_eV": -0.01}}, {"line": "Ru 3d5/2", "atom": "Ru7", "which_is": "surface Ru bonded to H, O and 9 Ru", "atoms_like_it_with_itself": 2, "bond_lengths_ang": {"H": [1.88], "O": [2.01], "Ru": "2.56 to 2.84"}, "height_over_the_clean_face's_outermost_heavy_atom_ang": -1.1, "binding_energy_eV": {"r²SCAN": 280.04, "RPBE": 280.03, "PBEsol": 280.02}, "shifts": [{"from": "the substrate's own line", "eV": {"r²SCAN": 0.04, "RPBE": 0.03, "PBEsol": 0.03}, "initial-state_part_in_r²SCAN_eV": 0.12, "final-state_part_in_r²SCAN_eV": -0.08}], "in_r²SCAN": {"bader_charge_without_and_with_the_hole_e": [0.28, -0.04], "correction_for_the_hole's_images_already_included_eV": 0.0}}, {"line": "Ru 3d5/2", "atom": "Ru8", "which_is": "surface Ru bonded to 9 Ru, and to Cl of the species", "atoms_like_it_with_itself": 3, "bond_lengths_ang": {"Ru": "2.57 to 2.74", "species Cl": [2.47]}, "height_over_the_clean_face's_outermost_heavy_atom_ang": -1.2, "binding_energy_eV": {"r²SCAN": 279.71, "RPBE": 279.75, "PBEsol": 279.77}, "shifts": [{"from": "the substrate's own line", "eV": {"r²SCAN": -0.28, "RPBE": -0.25, "PBEsol": -0.23}, "initial-state_part_in_r²SCAN_eV": -0.25, "final-state_part_in_r²SCAN_eV": -0.03}], "in_r²SCAN": {"bader_charge_without_and_with_the_hole_e": [0.12, -0.18], "range_of_the_like_atoms'_initial-state_shifts_from_this_one_eV": [-0.06, 0.1], "correction_for_the_hole's_images_already_included_eV": 0.0}}], "agreement_of_the_functionals": {"shifts_whose_sign_they_agree_on": 6, "shifts_whose_sign_they_disagree_on": 0, "other_shifts_within_0.1_eV_of_zero_in_one_or_more": 1, "their_mean_span": "0.15 eV, or 8% of the shifts' mean size"}, "clean_face's_top_atoms'_binding_energies_in_r²SCAN_eV": ["O bonded to 3 Ru, 0.0 Å deep: 530.12", "Ru bonded to O and 9 Ru, 1.1 Å deep: 280.10", "Ru bonded to 9 Ru, 1.2 Å deep: 279.49", "Ru bonded to 12 Ru, 3.2 Å deep: 280.20"], "structure": {"about": "In Å, with z along the outward normal. The atoms with lines are numbered, and the rest of the species and the slab's nearest atoms follow.", "cell_ang": [[10.788, 0.0, 0.0], [-5.394, 9.343, 0.0], [0.0, 0.0, 21.0]], "atoms": ["Si1 0.00 0.00 0.00", "Cl2 2.29 -2.63 -0.18", "Cl3 -1.78 1.24 0.33", "Cl4 0.07 -1.04 1.77", "Ru5 -0.36 -1.12 -2.07", "O6 1.20 1.08 -0.11", "Ru7 -1.70 -3.41 -2.09", "Ru8 -1.69 1.20 -2.15", "H -1.56 -1.90 -0.97", "O -1.66 -5.06 -0.94", "Ru 1.05 1.24 -2.14", "Ru 2.39 -1.16 -2.16", "Ru 3.71 -3.39 -2.05", "Ru 1.03 -3.42 -2.16", "Ru -3.00 -2.68 -4.18", "Ru -3.05 1.99 -4.18", "Ru -3.00 -1.19 -2.10", "Ru -0.32 1.98 -4.20", "Ru -1.69 -0.37 -4.19", "Ru -0.36 -2.70 -4.22", "Ru 1.01 -0.35 -4.20", "Ru -1.69 -5.03 -4.23", "Ru -4.39 -3.47 -2.19", "Ru -3.12 3.49 -2.10", "Ru -0.23 3.49 -2.12", "Ru -4.40 1.30 -2.09", "Ru -3.09 -5.81 -2.11", "Ru -0.26 -5.85 -2.08", "O -1.64 4.24 -1.00", "Ru 3.69 1.19 -2.18", "O -4.40 -0.33 -0.94"]}, "run_times": ["the ground state of a slab in VASP, in PBEsol and then RPBE and then r²SCAN (73 atoms): 2,962 s on 16 vCPUs (Intel Xeon).", "a core hole of a slab in VASP, in PBEsol and then RPBE and then r²SCAN, 8 runs (73 atoms): 1,434 to 2,801 s each on 16 vCPUs (AMD EPYC, Intel Xeon)."]}